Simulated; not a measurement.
{"formula": "HfRhCuSn", "space_group": "F-43m", "property": "relaxed structure and formation energy", "method": {"name": "r²SCAN", "program": "dft", "known_error": "On alloys and other crystals with few anions or none in our tests, it missed measured formation enthalpies by 0.05 eV per atom and volumes by 1.5% on average. Its competing phases and elements may have used any of our builds. Put on one zero, their energies agreed within 0.13 meV per atom in nine of ten, but about one magnetic run in fifty ended in another state."}, "notes": ["A learned potential took the relaxation's first steps, and DFT finished it. No distortion of lower symmetry was looked for, except any that an order of spins or orbitals brings, so the crystal may be unstable against one.", "The values with spin–orbit coupling rest on a further run, with no atom moved. All the others leave it out.", "The hull is built from a list of measured and predicted phases of these elements, in the same method. Most of those were relaxed by a learned potential and then loosely by DFT, which in a few left the potential's cell as it was.", "In our tests the cohesive energies of 22 transition metals missed by 0.4 eV per atom on average, and a compound carries its elements' errors in proportion.", "The formation energy is relative to hcp Hf, fcc Rh, fcc Cu and grey Sn.", "Our list of phases has no other structure of this formula, so none was compared.", "r²SCAN puts grey tin, the reference for Sn, about 0.1 eV per atom too far below white tin, the metal (against the real difference in Mehl et al., arXiv:2010.07168). So a metal's formation energy can be about 0.1 eV too high for each Sn atom, as our fit to measured intermetallics also finds, with a wide scatter. That changes its energy above the hull only where elemental Sn is a competing phase."], "caution": "Some of these results are doubtful; see the notes after them.", "structure": {"cell": {"a": 6.412}, "sites": [["Hf", "4a", 0, 0, 0], ["Rh", "4c", 0.25, 0.25, 0.25], ["Cu", "4d", 0.75, 0.75, 0.75], ["Sn", "4b", 0.5, 0.5, 0.5]], "relaxed_in": "r²SCAN", "before_relaxation": {"source": "a calculated one from the Open Quantum Materials Database", "space_group": "F-43m", "cell": {"a": 6.456}, "sites": [["Hf", "4a", 0, 0, 0], ["Rh", "4c", 0.25, 0.25, 0.25], ["Cu", "4d", 0.75, 0.75, 0.75], ["Sn", "4b", 0.5, 0.5, 0.5]]}}, "values": {"formation_energy_eV_per_atom": -0.526, "energy_above_hull_meV_per_atom": 53, "cohesive_energy_eV_per_atom": 5.27, "band_gap_eV": 0.0, "states_at_fermi_level_per_eV_per_atom": 0.24, "unenhanced_sommerfeld_coefficient_mJ_per_K2_per_mol_of_atoms": 0.57, "density_g_per_cm3": 11.68, "volume_Å3_per_atom": 16.48, "magnetic_order": "none", "formation_energy_with_spin_orbit_eV_per_atom": -0.524, "band_gap_with_spin_orbit_eV": 0.0, "states_at_fermi_level_with_spin_orbit_per_eV_per_atom": 0.24, "dimensions_of_bonding": 3, "is_polar": false, "nearest_neighbours_Å": {"Cu–Sn": 2.78, "Hf–Rh": 2.78, "Rh–Sn": 2.78}, "neighbours": {"Hf": "4 Rh at 2.78 Å, 4 Cu at 2.78 Å and 6 Sn at 3.21 Å", "Rh": "4 Sn at 2.78 Å, 4 Hf at 2.78 Å and 6 Cu at 3.21 Å", "Cu": "4 Sn at 2.78 Å, 4 Hf at 2.78 Å and 6 Rh at 3.21 Å", "Sn": "4 Rh at 2.78 Å, 4 Cu at 2.78 Å and 6 Hf at 3.21 Å"}, "lowest_mixture_of_other_formulas": [{"formula": "HfRhSn", "space_group": "P-62c", "share_of_atoms": 0.75, "formation_energy_eV_per_atom": -0.773, "structure_is_from": "the Materials Project"}, {"formula": "Cu", "share_of_atoms": 0.25}], "energy_above_that_mixture_meV_per_atom": 53}, "notes_on_the_results": {"notes": ["The states at the Fermi level are averaged over about 0.1 eV. Its bands overlap so little that this average may be what gives it most of them, so they and the Sommerfeld coefficient are only rough.", "No lower state came from starting with parallel spins.", "It has no gap, as the valence and conduction bands overlap, by at least 0.17 eV.", "With spin–orbit coupling it has no gap, as the valence and conduction bands overlap by at least 0.19 eV. Without it there is none, as they overlap by at least 0.17 eV. The two overlaps come from different k-points, so a change in them needn't all be the coupling's."]}, "run_times": {"relaxation_and_ground_state": ["The learned potential PET-MAD, first guess at the structure, which DFT may not use (4 atoms): 10 s on 4 vCPUs (Intel Xeon).", "r²SCAN single point, 4 runs (4 atoms): from 6 s (8×8×8 k-mesh, light settings) to 9 s (8×8×8 k-mesh, spin-polarised, light settings) on 4 vCPUs (AMD EPYC), summing to 31 s.", "r²SCAN relaxation, 2 runs (4 atoms): 8 s (8×8×8 k-mesh, 3 steps) and 21 s (15×15×15 k-mesh, 4 steps) on 4 vCPUs (AMD EPYC).", "r²SCAN single point with band energies, 3 runs (4 atoms, 9×9×9 k-mesh): from 7 s (bands at 16 k-points) to 13 s (bands at 132 k-points) on 4 vCPUs (AMD EPYC), summing to 29 s.", "r²SCAN single point with density of states (4 atoms, 13×13×13 k-mesh): 16 s on 4 vCPUs (AMD EPYC).", "r²SCAN+SOC single point with density of states (4 atoms, 13×13×13 k-mesh): 14 s on 16 vCPUs (AMD EPYC).", "r²SCAN+SOC single point with band energies (4 atoms, 13×13×13 k-mesh, bands at 10 k-points): 29 s on 4 vCPUs (AMD EPYC).", "Together these used 13 vCPU-minutes."]}}